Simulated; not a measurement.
{"formula": "LaMnFeO5", "space_group": "Pbam", "property": "effective masses", "method": {"name": "r²SCAN+U without spin–orbit coupling or phonons, as the bare bands' conductivity masses, averaged over each edge's carriers at 300 K", "program": "The DFT code and BoltzTraP2 26.3.1"}, "notes": ["A carrier's mass is the harmonic mean over directions.", "The distance to the next band is the least at one k-point, among the states within 0.1 eV of the edge.", "A density-of-states mass is that of one band with both spins which would hold as many carriers.", "The moments are held in their order, which a real crystal may have lost at 300 K. Another order, even of nearly the same energy, can halve or double a heavy mass.", "These masses can depend strongly on the U, and with the same U two codes differed by a quarter in one of our tests. Real carriers in such a crystal may hop as small polarons, which are left out.", "Coordinates of k are in the reciprocal axes of the conventional cell.", "The remaining notes are on the crystal's structure and ground state.", "In our tests on oxides, the gap in r²SCAN with a U missed measured ones by 0.5 eV on average, and was about as often too wide as too narrow.", "r²SCAN+U can choose the wrong magnetic order, or give one to a crystal that really has none."], "caution": "Some of these results are doubtful; see the notes after them.", "structure": {"cell": {"a": 7.67, "b": 8.749, "c": 5.745}, "sites": [["La", "4g", 0.1413, 0.3289, 0], ["Mn", "4e", 0, 0, 0.2548], ["Fe", "4h", 0.1132, 0.6426, 0.5], ["O", "4f", 0, 0.5, 0.2756], ["O", "4g", 0.1511, 0.0508, 0], ["O", "4h", 0.1519, 0.0623, 0.5], ["O", "8i", 0.0936, 0.7982, 0.2522]], "relaxed_in": "r²SCAN+U (U = 1.7 eV on Mn and 2.5 eV on Fe)", "starting_structure": "a guess, made by putting other elements into another crystal's structure, and relaxing or resizing it with learned potentials"}, "values": {"electron_mass_mₑ": 3.2, "electron_masses_by_direction_mₑ": {"along c": 2.1, "along a": 2.9, "along b": 8.6}, "electron_density_of_states_mass_mₑ": 4.1, "effective_density_of_conduction_states_at_300_K_per_cm3": 2.1e+20, "conduction_bottom_at": "near k = (0.45, 0.01, 0.5)", "distance_to_the_next_conduction_band_of_its_spin_eV": 0.0, "distance_to_the_conduction_bottom_of_the_other_spin_eV": 0.69, "hole_mass_mₑ": 1.1, "hole_masses_by_direction_mₑ": {"along b": 0.52, "along c": 2.2, "along a": 4.3}, "hole_density_of_states_mass_mₑ": 0.99, "effective_density_of_valence_states_at_300_K_per_cm3": 2.5e+19, "valence_top_at": "zone-boundary point k = (0, 0, 0.5)", "distance_to_the_next_valence_band_of_its_spin_eV": 0.09, "distance_to_the_valence_top_of_the_other_spin_eV": 0.66}, "ground_state": {"method": "r²SCAN+U", "program": "dft", "energy_above_hull_meV_per_atom": 0, "magnetic_order": "ferrimagnetic"}, "notes_on_the_results": {"notes": ["The gap of these bands, 1.23 eV, is well under HSE06's, 2.24, but HSE06 can overstate the gaps of such compounds, so either may be the nearer."], "on_the_method": {"known_error": "We have no test on magnets or on bands as narrow as its electrons', whose masses depend strongly on the functional and the U, and whose real carriers often hop as small polarons."}}, "run_times": {"this_property": ["r²SCAN+U single point with band energies, 6 runs (32 atoms, 128 k-points, spin-polarised): from 23 s (bands at 1 k-point) to 3.0 min (bands at 212 k-points) on 16 vCPUs (AMD EPYC), summing to 11 min.", "BoltzTraP2, band interpolation and Boltzmann transport (32 atoms, 10 bands, 458 irreducible k-points): 6 s on 4 vCPUs (AMD EPYC).", "Together these used 3.0 vCPU-hours."]}}